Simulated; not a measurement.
{"title": "Ga(CH₃)₃(g) → Ga(CH₃)₂* + CH₃*, at two bonded surface atoms (bare Ga and bare As) on GaAs(110), strained by −3.0% in its plane", "sort": "dissociative adsorption", "process": "epitaxy on GaAs from the vapour, or its doping, pretreatment or contamination", "equation": "Ga(CH₃)₃(g) → Ga(CH₃)₂* + CH₃*", "surface": "GaAs(110), strained by −3.0% in its plane: unreconstructed, and the face of cleavage rather than the usual one of growth. It is clean. The site is two bonded surface atoms (Ga and As), which are bare. In the equation, * marks a group on the surface.", "molecules": ["trimethylgallium"], "series": [{"series": "dissociative adsorption, as the strain changes (reaction: Ga(CH₃)₃(g) → Ga(CH₃)₂* + CH₃*; crystal: GaAs; face: (110); cover of the other sites: none; at two bonded surface atoms (bare Ga and bare As))", "what_changes": "the strain", "here": "strained by −3.0% in its plane"}, {"series": "dissociative adsorption, as the reaction changes (crystal: GaAs; face: (110); cover of the other sites: none; strain: strained by −3.0% in its plane; at two bonded surface atoms (bare Ga and bare As))", "what_changes": "the reaction", "here": "Ga(CH₃)₃(g) → Ga(CH₃)₂* + CH₃*"}], "method": {"slab": "The slab has 5 atomic layers, and was built, before its strain, at the bulk's r²SCAN+rVV10 lattice constants. Its lowest layer is held, as is the underside's ending of H. The top's reconstruction and cover were chosen, and weren't tested against others. For this record DFT relaxed all but the 24 held atoms of the slab's 72 (Ga₃₀As₃₀H₁₂), in a periodic cell of 11.62 by 10.96 Å at 90° (1.27 nm²) that is 27.5 Å high.", "dft": "Plane-wave PAW DFT in our DFT code, with a cutoff of 510 eV (around which the plane waves fade out), a 2×2 mesh of k-points shifted from Γ by 0.5 and 0.5 of a step, Gaussian smearing of 0.02 eV and a dipole correction. Each gas is one molecule in a box, at the same cutoff. Structures were converged on r²SCAN+rVV10's own forces, to 0.03 eV/Å unless a doubt says otherwise, by our optimiser, in which a learned potential only chooses the next point. Each energy is then a single point with a search for lower electronic states, magnetic ones included. The values in HSE06-D3(BJ), rev-vdW-DF2, RPBE and ωB97M-V are such single points on r²SCAN+rVV10's structures, and not those methods' own minima or saddles. RPBE has no dispersion term, so can put a state that dispersion binds, as it does a large adsorbed molecule, far too high.", "search": "Paths were searched with the potential PET-MAD (PET-MAD-S 1.6, learned from r²SCAN without spin), with D3(BJ) added. From 2 choices of reacting atoms it relaxed 100 poses with the bonds half made, tried to climb from 13 of them to saddles, and drove the bonds from 10 other starts, and found 8 paths, repeats included. The choices were of these sorts: Ga(CH₃)₂ goes to the Ga atom and CH₃ to the As atom; Ga(CH₃)₂ goes to the As atom and CH₃ to the Ga atom. One of the lowest paths was then tried in DFT. A lower path, or another reaction altogether, may exist. Any barrier between the gas and the path's start wasn't searched for in DFT.", "zero_point_terms": "They are harmonic, from the vibrations of 19 atoms at and around the reacting bonds, with all the others held. Each is for r²SCAN+rVV10's own states, and needn't suit a method whose value is between others.", "warnings": "The optimiser's points go through the program's interface for dynamics, which can warn of a trajectory's energy whenever the search jumps to an unrelated structure. A real change of electronic state at a given structure shows against its single point, and is then listed as a doubt."}, "known_errors": ["This sort of step missed our check against measurements. Against 3 measured activation energies of hydrides' and HCl's sticking on Si(001) and Ge(001), with zero-point terms added and the lowest of our mechanisms for each, r²SCAN+rVV10 was off by 0.33 eV on average (98% of their mean size), and too low in each. On the same structures the error was 0.26 eV (77%) in HSE06-D3(BJ), 0.21 eV (62%) in rev-vdW-DF2, 0.19 eV (57%) in RPBE. An apparent activation energy of sticking is only a rough measure of the saddle's energy from the gas.", "In 94 random steps of this kind, a second search with two to four times the tries found a path more than 0.1 eV lower, or one with no barrier, in 6, where barriers averaged 1.0 eV. Six slower ones hadn't ended, and neither search can find a mechanism that wasn't among its routes.", "On our structures, mostly of non-metals, VASP's single points repeated 133 of r²SCAN+rVV10's barriers to 0.008 eV on average (1% of their mean size), and 159 reaction energies to 0.012 eV (1%). A finer k-mesh moved such values by under 0.01 eV on average (under 1%), and by 0.17 eV at most.", "Energies are electronic ones, extrapolated to no smearing, with no zero-point, thermal or entropy terms and no spin–orbit coupling. They hold for this slab and coverage, and the slab's size wasn't varied for this case."], "reacting_bonds": {"site_and_mechanism": "Ga(CH₃)₂ goes to the As atom and CH₃ to the Ga atom", "bonds_to_form": ["Ga73–As4", "C74–Ga8"], "bonds_to_break": ["Ga73–C74"]}, "outcome": "No barrier was found along this path. DFT followed it downhill to the reacted state. It starts 0.30 eV below the reactants apart, with the gas's nearest atom 3.5 Å from one of the surface's. That took a rough scan of the bonds' lengths out of a shallow minimum, which rose by no more than 0.01 eV. The gas can also stay whole, as the adsorbed complex, and the barrier from that is unknown.", "values": [{"quantity": "barrier from the path's start to its end", "definition": "No saddle was found, in r²SCAN+rVV10. The other methods didn't test that.", "eV": {"r²SCAN+rVV10": 0.0}}, {"quantity": "adsorption energy", "definition": "The energy of the adsorbed complex less that of the reactants apart. It's negative where the gas binds, before it reacts. Only places near the reacting sites were searched.", "eV": {"r²SCAN+rVV10": -0.95, "HSE06-D3(BJ)": -1.11, "rev-vdW-DF2": -0.7, "RPBE": 0.32, "ωB97M-V": -0.94}, "agreement": "The slab's 4 methods with dispersion agree on the sign, and span 0.41 eV, or 43% of r²SCAN+rVV10's value. RPBE, without dispersion, has the opposite sign to r²SCAN+rVV10.", "zero_point_term_to_add_eV": {"r²SCAN+rVV10": 0.05}}, {"quantity": "reaction energy", "definition": "The energy of the path's end less that of the reactants apart. It's negative where the step releases energy. The product is the minimum in which this path ends, and may not be the lowest.", "eV": {"r²SCAN+rVV10": -1.33, "HSE06-D3(BJ)": -1.56, "rev-vdW-DF2": -1.06, "RPBE": 0.03, "ωB97M-V": -1.39}, "agreement": "The slab's 4 methods with dispersion agree on the sign, and span 0.50 eV, or 38% of r²SCAN+rVV10's value.", "zero_point_term_to_add_eV": {"r²SCAN+rVV10": 0.06}}], "states": {"about": "All of these are r²SCAN+rVV10's, unless a key names another method. An atom's number is its place in the cell, and a bonded neighbour is any atom within about 1.3 times the sum of the covalent radii, which at a saddle can be a mere contact. Energies count from the surface before the step, with any arriving gas far away. A slab's gap and edges are those of the whole thin slab at its k-points, surface states and underside included, so they aren't the material's own. Those points omit Γ, so they can overstate even the slab's gap, and serve only to compare states. Where a molecule has no bound empty level, its LUMO is a state of its box. The dipole is the whole cell's, and is positive where its positive end is on top.", "in_order": [{"state": "the surface before the step", "is": "a minimum", "bonded_neighbours_Å": {"As4": "Ga7 2.39, Ga8 2.39, Ga16 2.47", "Ga8": "As5 2.38, As4 2.39, As20 2.40"}, "bader_charges_e": {"As4": -0.63, "Ga8": 0.68}, "gap_eV": {"r²SCAN+rVV10": 1.67, "HSE06-D3(BJ)": 2.05}, "band_edges_from_the_vacuum_eV": {"r²SCAN+rVV10": {"highest_filled": -5.37, "lowest_empty": -3.71}, "HSE06-D3(BJ)": {"highest_filled": -5.54, "lowest_empty": -3.5}}, "dipole_e_Å": -0.09}, {"state": "the arriving gas", "is": "a molecule of GaC₃H₉", "lengths_Å": {"Ga73–C74": 1.96}, "bonded_neighbours_Å": {"Ga73": "C78 1.96, C74 1.96, C82 1.96", "C74": "H76 1.09, H77 1.09, H75 1.09, Ga73 1.96"}, "bader_charges_e": {"Ga73": 1.31, "C74": -0.41}, "homo_lumo_gap_eV": {"r²SCAN+rVV10": 5.45, "HSE06-D3(BJ)": 6.18}}, {"state": "the adsorbed complex", "is": "a minimum off the path, the lowest that was found with the gas whole, which may lie at another site", "energy_eV": -0.95, "lengths_Å": {"Ga73–C74": 2.0, "Ga73–As4": 2.67, "H76–Ga1": 2.17}, "bonded_neighbours_Å": {"Ga1": "As12 2.39, As10 2.39, As13 2.42", "As4": "Ga8 2.39, Ga7 2.39, Ga16 2.49, Ga73 2.67", "Ga73": "C78 1.96, C82 2.00, C74 2.00, As4 2.67", "C74": "H75 1.09, H77 1.09, H76 1.10, Ga73 2.00", "H76": "C74 1.10"}, "bader_charges_e": {"Ga1": 0.74, "As4": -0.75, "Ga73": 1.27, "C74": -0.4, "H76": -0.08, "sum over the atoms from the gas": -0.1}, "gap_eV": {"r²SCAN+rVV10": 1.72, "HSE06-D3(BJ)": 2.12}, "dipole_e_Å": -0.05}, {"state": "the path's start", "is": "no minimum, but the point from which DFT's free relaxation began, as the potential's search placed it", "energy_eV": -0.3, "lengths_Å": {"Ga73–As4": 4.24, "C74–Ga8": 4.13, "Ga73–C74": 1.96}}, {"state": "the path's end", "is": "a minimum", "energy_eV": -1.33, "lengths_Å": {"Ga73–As4": 2.43, "C74–Ga8": 1.97, "Ga73–C74": 4.78}, "bonded_neighbours_Å": {"As4": "Ga7 2.39, Ga73 2.43, Ga16 2.45, Ga8 2.50", "Ga8": "C74 1.97, As5 2.42, As20 2.47, As4 2.50", "Ga73": "C78 1.95, C82 1.96, As4 2.43", "C74": "H75 1.09, H77 1.09, H76 1.09, Ga8 1.97"}, "bader_charges_e": {"As4": -0.82, "Ga8": 0.94, "Ga73": 1.14, "C74": -0.39, "sum over the atoms from the gas": -0.05}, "gap_eV": {"r²SCAN+rVV10": 1.72, "HSE06-D3(BJ)": 2.12}, "dipole_e_Å": 0.22}]}, "structures": {"about": "Positions in Å of the reacting groups and the atoms that hold them, with the vacuum along +z. The slab is periodic in its plane, so two bonded atoms may be printed a cell apart. The minima and saddles are r²SCAN+rVV10's.", "the path's start": "As4 1.94 3.82 15.73; As5 5.81 3.80 15.71; Ga7 0.00 5.02 15.04; Ga8 3.88 5.02 15.04; Ga16 1.94 2.71 13.51; As20 3.88 6.75 13.38; Ga73 2.04 5.56 19.59; C74 3.70 6.37 18.94; H75 3.99 7.16 19.64; H76 4.53 5.66 18.91; H77 3.59 6.84 17.96; C78 0.31 6.28 19.03; H79 -0.47 5.51 18.97; H80 -0.02 7.00 19.78; H81 0.36 6.81 18.07; C82 2.11 4.14 20.95; H83 2.99 3.51 20.84; H84 2.18 4.61 21.94; H85 1.22 3.52 20.95", "the path's end": "As4 1.99 3.95 15.44; As5 5.81 3.76 15.69; Ga7 -0.12 5.00 15.00; Ga8 4.02 5.39 15.59; Ga16 1.95 2.66 13.35; As20 3.88 6.68 13.49; Ga73 1.85 2.05 16.95; C74 3.82 6.39 17.27; H75 2.88 6.94 17.30; H76 3.83 5.66 18.09; H77 4.64 7.09 17.41; C78 0.12 1.42 17.63; H79 -0.66 1.37 16.88; H80 0.24 0.44 18.11; H81 -0.22 2.14 18.38; C82 3.56 1.42 17.66; H83 4.37 1.45 16.93; H84 3.86 2.11 18.46; H85 3.47 0.42 18.08"}, "run_times": ["relaxations with the learned potential PET-MAD and D3(BJ) (72 atoms): 19 s on 8 vCPUs (Intel Xeon).", "search for the step's paths with the learned potential PET-MAD and D3(BJ) (85 atoms): 1,365 s on 16 vCPUs (AMD EPYC).", "r²SCAN+rVV10 relaxation in our DFT code, with the learned potential PET-MAD choosing the steps, 4 runs (72 to 85 atoms): 58 to 1,945 s each on 16 vCPUs (AMD EPYC, Intel Xeon).", "r²SCAN+rVV10 single point in our DFT code, with a search for lower electronic states, 6 runs (72 to 85 atoms): 134 to 416 s each on 16 vCPUs (AMD EPYC, AMD EPYC 9755, Intel Xeon).", "r²SCAN+rVV10 relaxation of a molecule in our DFT code, with the learned potential PET-MAD choosing the steps (13 atoms): 19 s on 8 vCPUs (AMD EPYC).", "r²SCAN+rVV10 single point of a molecule in our DFT code, with a search for lower electronic states (13 atoms): 30 s on 8 vCPUs (AMD EPYC).", "r²SCAN+rVV10 search for saddles and their ends in our DFT code, with the learned potential PET-MAD choosing the steps (85 atoms): 2,625 s on 16 vCPUs (AMD EPYC).", "rev-vdW-DF2 single point of a molecule in our DFT code, with a search for lower electronic states (13 atoms): 15 s on 8 vCPUs (AMD EPYC).", "RPBE single point of a molecule in our DFT code, with a search for lower electronic states (13 atoms): 14 s on 8 vCPUs (AMD EPYC).", "HSE06-D3(BJ) single point of a molecule in our DFT code, with a search for lower electronic states (13 atoms): 25 s on 8 vCPUs (AMD EPYC).", "ωB97M-V single point of a molecule in our DFT code, with a search for lower electronic states (13 atoms): 55 s on 8 vCPUs (AMD EPYC).", "rev-vdW-DF2 single point in our DFT code, with a search for lower electronic states (72 atoms): 157 s on 16 vCPUs (Intel Xeon).", "RPBE single point in our DFT code, with a search for lower electronic states (72 atoms): 66 s on 16 vCPUs (AMD EPYC).", "HSE06-D3(BJ) single point in our DFT code, with a search for lower electronic states (72 atoms): 22 s on one H100.", "ωB97M-V single point in our DFT code, with a search for lower electronic states (72 atoms): 62 s on one H100.", "rev-vdW-DF2 single points on 2 structures in our DFT code, with a search for lower electronic states (85 atoms): 173 s on 16 vCPUs (AMD EPYC).", "RPBE single points on 2 structures in our DFT code, with a search for lower electronic states (85 atoms): 221 s on 16 vCPUs (Intel Xeon).", "HSE06-D3(BJ) single points on 2 structures in our DFT code, with a search for lower electronic states (85 atoms): 48 s on one H100.", "ωB97M-V single points on 2 structures in our DFT code, with a search for lower electronic states (85 atoms): 117 s on one H100.", "r²SCAN+rVV10 force constants by finite differences in our DFT code, 3 runs (72 to 85 atoms): 733 to 4,647 s each on 16 vCPUs (AMD EPYC, Intel Xeon).", "r²SCAN+rVV10 force constants by finite differences in our DFT code (13 atoms): 217 s on 8 vCPUs (AMD EPYC)."]}